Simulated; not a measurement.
{"fragment": "SiH3CH2CHCH2", "formula": "SiC3H8", "face": "CoSi₂(111)", "about": "Part of a network of reactions for the thermal atomic layer deposition of CoSi2 on itself. The slab was cut from the crystal at rev-vdW-DF2's lattice (a = 5.349 Å), and is 10.7 Å thick, with its lowest 50% of atoms held and Si outermost. In rev-vdW-DF2 it had the lowest surface energy of 18 endings of 9 low-index faces that aren't polar, each in its smallest cell, at chemical potentials midway between those of the film's equilibria with its two neighbouring solids. In rev-vdW-DF2's tests of this slab with Cl, CO and an adatom, a finer k-mesh than the energies' moved an energy of adsorption by up to 0.02 eV (1.6%), a wider cell (where the site was the same) by 0.01 eV (1.2%), and more held layers by 0.09 eV (7.5%), where the percentages are of those energies' mean size.", "method": "Plane-wave PAW DFT. rev-vdW-DF2 made the structures and vibrations, from starts that learned potentials proposed, and r²SCAN+rVV10, optB88-vdW and RPBE are single points on those structures. optB88-vdW is close kin to rev-vdW-DF2, so their agreement shows little, and RPBE has no dispersion, so it binds large fragments too weakly. A star marks what is adsorbed. Each fragment is alone in its cell on a clean face, where a film that grows is crowded and rough. Energies are electronic, with no zero-point energy unless they say so. The slab is Co36Si72, with its lowest 54 atoms held, in a cell of 1.12 nm² by 30 Å, with a dipole correction. Its k-mesh is 2×2 shifted for structures and 3×3 shifted for energies, which are extrapolated from a Gaussian smearing of 0.2 eV. Each energy had a search for lower electronic states. rev-vdW-DF2's also tested for a magnet, and the other methods have spin only where it found one. Free molecules and solids were relaxed in rev-vdW-DF2 too, in cells and meshes of their own, and each method has one cutoff for them and the slab. Atoms count as bonded within 1.22 times the sum of their covalent radii plus 0.1 Å, and hollows of different stacking aren't told apart. Wavenumbers are with the slab held still, so by the reduced mass the stretch of a bond to one of its atoms is too low, by up to about half where that atom is much the lighter.", "search": "The learned potential PET-MAD relaxed 112 starts, which were made by bringing the free molecule down onto the face, so a form that lies behind a barrier isn't among them. It then tried 64 changes to the lowest. Another learned potential relaxed 144 more starts. DFT relaxed 5 of the proposed structures.", "known_errors": ["Against 9 binding energies of H, O and small molecules on Ru, Rh and Ir, derived from measurements, the mean absolute error was 0.33 eV (29% of the mean size) in rev-vdW-DF2, 0.49 (43%) in r²SCAN+rVV10, 0.33 (29%) in optB88-vdW and 0.29 (25%) in RPBE. In rev-vdW-DF2, all of them were too strong. RPBE's error is mostly that of NH₃ and two alkanes, which it binds too weakly or not at all. In rev-vdW-DF2, 7 differences between them of over 0.2 eV (0.61 on average) were 25% off, and 100% had the right sign. So rev-vdW-DF2 missed our pass mark (0.2 eV and 25%, with differences under 50% off and 85% right in sign). Trends between faces are barely tested. No measured case had a halogen, a precursor or a large ligand, or was on Mo or a compound.", "A random 75 early fragments were searched again, about three times as hard and from another seed. In rev-vdW-DF2 that found a state over 0.1 eV lower (3% of a mean formation energy) in 6 of them, by at most 0.8 eV. The larger ones among them had had about 50 to 65 starts on PET-MAD, where later ones have 112."], "adsorption_energy_eV": {"reaction": "SiH3CH2CHCH2(g) → SiH3CH2CHCH2*", "rev-vdW-DF2": -0.7, "r²SCAN+rVV10": -0.99, "optB88-vdW": -0.6, "RPBE": 0.24, "range": "1.23 eV, 194% of their mean size (0.39 eV without RPBE)", "signs": "differ, but only by RPBE's"}, "formation_energy_eV": {"reaction": "3 CH4(g) + SiH4(g) → SiH3CH2CHCH2* + 4 H2(g)", "rev-vdW-DF2": 2.34, "r²SCAN+rVV10": 2.41, "optB88-vdW": 2.41, "RPBE": 3.61, "range": "1.27 eV, 47% of their mean size (0.07 eV without RPBE)", "signs": "agree"}, "desorption": {"about": "Whole, by detailed balance with an ideal gas, assuming that every collision sticks with no barrier, on 15 sites a nm². It may react sooner. The adsorbate's atoms vibrate harmonically on a rigid slab, with imaginary modes and those under 50 cm⁻¹ raised to that, which understates the entropy of what is loosely bound.", "°C": [200, 300, 400], "rev-vdW-DF2_zero_point_change_on_adsorbing_eV": 0.02, "free_energy_of_adsorption_at_10_Pa_eV": {"rev-vdW-DF2": [0.66, 0.94, 1.22], "r²SCAN+rVV10": [0.37, 0.65, 0.93], "optB88-vdW": [0.76, 1.04, 1.32]}, "log10_rate_constant_per_s": {"rev-vdW-DF2": [11.0, 12.2, 13.0], "r²SCAN+rVV10": [7.9, 9.6, 10.8], "optB88-vdW": [12.1, 13.1, 13.8], "range": [4.2, 3.5, 3.0]}, "unbound_at_this_structure_or_too_weakly_bound_for_a_rate_in": ["RPBE"]}, "in_rev-vdW-DF2": {"bonded": "C to 1 Co and 1 Si (×2)", "bonds_to_the_slab_Å": {"C1–Co(s)": [2.1], "C1–Si(s)": [2.13], "C4–Co(s)": [2.12], "C4–Si(s)": [2.28]}, "own_bonds_Å": {"C1–C4": 1.49, "C4–C6": 1.51, "C6–Si9": 1.9, "Si9–H10": 1.49, "Si9–H11": 1.49, "Si9–H12": 1.49}, "bader_charge_e": -0.53, "bader_charges_e": {"C1": -0.44, "C4": -0.27, "C6": -0.65, "Si9": 2.65}, "work_function_eV": {"clean": 5.15, "with_it": 4.57}, "d_band_centre_of_the_bonded_atoms_when_clean_eV": -1.26, "largest_move_of_a_slab_atom_Å": 0.38, "wavenumbers_cm-1": "44 52 103 137 147 168 190 349 393 488 507 586 698 722 799 867 902 921 928 989 1022 1075 1113 1155 1180 1285 1375 1379 2154 2159 2169 2864 2883 2899 2948 3009", "poses_and_their_eV_above_it_on_the_structures_mesh": [["C to 1 Co and 1 Si (×2)", 0.0], ["C to 1 Co and 1 Si; C to 1 Si", 0.05], ["C to 1 Co and 1 Si (×2)", 0.09], ["C to 1 Co and 1 Si; C to 1 Si", 0.11], ["C to 1 Si", 0.2]], "structure_Å": "C1 0.00 0.00 1.59; H2 0.44 -0.90 2.06; H3 0.48 0.90 1.99; C4 -1.49 -0.04 1.68; H5 -1.81 -1.06 1.97; C6 -2.18 1.02 2.52; H7 -1.64 1.98 2.45; H8 -3.21 1.22 2.16; Si9 -2.30 0.49 4.33; H10 -2.99 1.54 5.13; H11 -3.07 -0.79 4.42; H12 -0.93 0.27 4.88; Co(s) -0.83 0.36 -0.30; Si(s) 1.16 -0.74 -0.04; Si(s) -2.81 -0.74 -0.04"}, "run_times": ["a search for a fragment's poses with the learned potential PET-MAD (120 atoms): 910 s on 16 vCPUs (AMD EPYC).", "relaxations with a learned potential, and not DFT (120 atoms): 29 s on one shared H100.", "rev-vdW-DF2 relaxation of a slab, 6 runs (108 to 120 atoms): 32 to 289 s each on 16 vCPUs (AMD EPYC).", "rev-vdW-DF2 single point on a slab, with a search for lower electronic states, 4 runs (108 to 120 atoms): 27 to 478 s each on 16 vCPUs (AMD EPYC).", "r²SCAN+rVV10 single point on a slab, with a search for lower electronic states, 2 runs (108 to 120 atoms): 159 to 226 s each on 16 vCPUs (AMD EPYC).", "optB88-vdW single point on a slab, with a search for lower electronic states, 2 runs (108 to 120 atoms): 43 to 92 s each on 16 vCPUs (AMD EPYC).", "RPBE single point on a slab, with a search for lower electronic states, 2 runs (108 to 120 atoms): 38 to 79 s each on 16 vCPUs (AMD EPYC).", "rev-vdW-DF2 force constants of an adsorbate by finite differences in the DFT code, 2 runs (120 atoms): 695 to 799 s each on 16 vCPUs (AMD EPYC)."]}